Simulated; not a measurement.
{"formula": "La4Mg3Ni", "space_group": "P4/mmm", "property": "magnetic moments under pressure", "method": {"name": "r²SCAN, from cells of slightly less and more volume with the shape and atoms relaxed, at 0 K", "program": "dft", "known_error": "In our tests of r²SCAN on three strongly magnetic metals, the net moment's fall with pressure was within 12% of the measured one in two of them, but three times too small in YFe₂, and in 29 crystals whose d ln m/d ln V was 1 or more, another meta-GGA found no magnetic order in half, and typically differed by a factor of two in the rest."}, "caution": "Some of these results are doubtful; see the notes after them.", "structure": {"cell": {"a": 3.767, "c": 16.3}, "sites": [["La", "2g", 0, 0, 0.1311], ["La", "2g", 0, 0, 0.4021], ["Mg", "1c", 0.5, 0.5, 0], ["Mg", "2h", 0.5, 0.5, 0.263], ["Ni", "1d", 0.5, 0.5, 0.5]], "relaxed_in": "r²SCAN", "starting_structure": "a calculated one from the Alexandria database"}, "values": {"log_moment_slope_with_log_volume": 1.87, "hydrostatic_bulk_modulus_GPa": 39.6}, "ground_state": {"method": "r²SCAN", "program": "dft", "energy_above_hull_meV_per_atom": 54, "magnetic_order": "antiferromagnetic", "kind_of_order_is_decided_in_this_method": false}, "notes_on_the_results": {"notes": ["With 2% less and more volume (steps of 0.02 in ln V), and the shape and atoms relaxed, in the same magnetic order, the pressure changes by +0.82 and −0.76 GPa, which is a bulk modulus of 39.6 GPa. Each 1% of volume changes a by 0.27% and c by 0.47%.", "The integral of the spin density's size, which is 0.09 μB per atom, changes by −3.85% when squeezed and by +3.62% when stretched, so d ln m/d ln V is 1.87.", "Its elastic constants didn't settle whether the structure is mechanically stable, and these results are for it with its symmetry kept.", "The remaining notes are on the crystal's structure and ground state.", "The magnetic order is undecided, since the lowest states are too close to rank with confidence. DFT often gives a metal weak moments that the real one lacks, so this one's may not be real."]}, "run_times": {"this_property": ["r²SCAN relaxation in a fixed cell, 7 runs (16 atoms, 196 k-points, spin-polarised): from 26 s (1 step) to 73 s (4 steps) on 16 vCPUs, summing to 6.0 min."]}}